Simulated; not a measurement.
{"property": "binding energies and charge levels of a defect pair", "host": "monoclinic ZrO₂", "formula": "ZrO2", "space_group": "P2_1/c", "defect": "Nb on a site of Zr next to Sc on a site of Zr", "symbol": "Nb_Zr–Sc_Zr", "method": "The defects' values and the gaps are calculated by DFT, and not measured. The main ones are the hybrid HSE06's, with PBE0's and r²SCAN's beside them where those were obtained. The program is the DFT code, a plane-wave PAW code, at 420 eV, with one mean-value k-point in each supercell. In every functional the cell is held at r²SCAN's lattice, and the host's sites and the distances between them are r²SCAN's. At each charge r²SCAN relaxed many starts in the small cell (sites, bonds made or broken, spins and random moves), and the best of those in the main cell. HSE06 then relaxed the best few at the charges that might be stable, with further starts where a carrier might settle on one atom. PBE0, whose gap is wider, relaxed HSE06's lowest states again. Charged cells have Kumagai and Oba's correction (Phys. Rev. B 89, 195205), by our own code, with the static permittivity. Band edges are the perfect crystal's in the same functional, a hybrid's from a coarse mesh plus r²SCAN's change to a fine one, and they aren't shifted to the measured gap. As a check of the size, r²SCAN's lowest structures were relaxed again in the large cell. There is no spin–orbit coupling, dispersion term or vibrational energy. Each run's spin is collinear and fixed. Open shells with no net spin were tried only on dangling bonds in a covalent crystal, or where some moments had turned over by themselves. Holes on separate anions were mostly tried only with parallel spins, so their net spin is undecided.", "known_error": "Against 60 measured levels of pairs, most of them in Si and none a deep one in an oxide, this method's HSE06 missed by 0.09 eV on average and by at most 0.42, so close levels or spins may be in the wrong order, and 14 of the 60 came out metastable or at or beyond a band's edge. Against 18 measured binding energies HSE06 missed by 0.21 eV on average and by at most 0.74, nearly always binding too strongly. Other functionals' values weren't checked against measurements. Levels in wide-gap oxides and nitrides are probably less sure, since they move with the share of exact exchange. The large cell moved about 95% of r²SCAN's levels and bindings by 0.09 eV or less, though it tends to move a layered host's further. Searching 61 defects again, with three times the random moves, found a lower state in HSE06 for 5 of them, by 0.2 to 0.5 eV, and at 7 of 183 stable charges.", "definitions": "The two parts are nearest neighbours of their kinds of site, and an interstitial lies beside its partner or on an atom beside it. A binding energy is the separate parts' energy less the pair's, so it's positive where they attract. At a fixed charge the parts share it in the cheapest way that their counted states allow, which may leave a hole (h⁺) or an electron (e⁻) to the crystal. At a given Fermi level each has its own stable charge, and electrons come and go at that level. A neutral defect is the lowest of its neutral state and its charged ones with their carriers given to the crystal, at the band's edge or self-trapped. Each charge has the lowest sites, shape and spin that were found for it, so a level may join states on unlike sites. Levels are thermodynamic. Stable charges, structures and unlabelled values are HSE06's. A level at or just beyond an edge is of a localised state, and may lie inside the real gap, above all where HSE06's is too narrow. Another functional's values are for the same charges, from its own valence band, and may lie outside its own gap. They're left out where no such state was obtained in it, or its lowest isn't counted. A state isn't counted if a carrier has over 30% of its weight spread on the far half of the atoms, so shallow, hydrogen-like levels are missing, and such a donor or acceptor shows as charged across the gap. Nor is one in which the host breaks down at an extreme charge, by joining its anions with more holes than the parts bring or by further atoms leaving their sites, though most that have a milder charge's shape do count, as do most pairs with v_O at +2. Such states weren't searched in full. A state's energy is its cell's less the perfect cell's, with its electrons exchanged at the valence band's top and no reservoir for its atoms. Its nearest atoms are in Å from its middle. An atom's moment is the spin in its share of the cell, which can be a neighbour's dangling bond's. A small v is a vacancy.", "notes_with_values_in_HSE06_unless_they_name_another_method": ["Some of these results are doubtful; see the notes after them."], "band_gap_eV": {"HSE06": 5.21, "PBE0": 5.97, "r2SCAN": 4.16}, "binding_energies": {"at_fixed_charge": [{"reaction": "Nb_Zr(+1) + Sc_Zr(0) → Nb_Zr–Sc_Zr(+1)", "binding_eV": {"HSE06": 0.1, "PBE0": 0.1}}, {"reaction": "Nb_Zr(+1) + Sc_Zr(-1) → Nb_Zr–Sc_Zr(0)", "binding_eV": {"HSE06": 0.27, "PBE0": 0.26, "r2SCAN": 0.25, "r2SCAN_in_the_large_cell": 0.26}}, {"reaction": "Nb_Zr(0) + Sc_Zr(-1) → Nb_Zr–Sc_Zr(-1)", "binding_eV": {"HSE06": 0.04, "PBE0": 0.04, "r2SCAN": 0.04, "r2SCAN_in_the_large_cell": 0.04}}, {"reaction": "Nb_Zr(-1) + Sc_Zr(-1) → Nb_Zr–Sc_Zr(-2)", "binding_eV": {"HSE06": -0.15, "PBE0": -0.16, "r2SCAN": -0.14, "r2SCAN_in_the_large_cell": -0.15}}], "by_fermi_level_in_HSE06": [{"fermi_level": "the host's own trapped hole's", "reaction": "Nb_Zr(+1) + Sc_Zr(+1) + e⁻ → Nb_Zr–Sc_Zr(+1)", "doubt": "Undecided, since in HSE06 it would move by -0.9 eV with the rearranged states that aren't counted.", "binding_eV": {"HSE06": -0.06}}, {"fermi_level": "mid-gap", "reaction": "Nb_Zr(+1) + Sc_Zr(-1) → Nb_Zr–Sc_Zr(0)", "binding_eV": {"HSE06": 0.27}}, {"fermi_level": "the conduction band's bottom", "reaction": "Nb_Zr(-1) + Sc_Zr(-1) → Nb_Zr–Sc_Zr(-2)", "binding_eV": {"HSE06": -0.15}}], "between_neutral_defects_in_HSE06": {"binding_eV": {"HSE06": 3.47}, "with_their_carriers_in_the_crystal": []}, "further_apart_in_r2SCAN": {"charge": 0, "about": "Some pairings beyond nearest neighbours, on the nearest pair's kinds of site, each relaxed once at its spin, with no search. A negative energy means that it's bound more strongly.", "pairings": [{"sites_apart_Å": 4.56, "energy_above_the_nearest_pair_eV": {"r2SCAN": 0.12}}]}}, "stable_charges_in_HSE06": [1, 0, -1, -2], "charge_transition_levels": [{"transition": "(+1/0)", "above_valence_band_eV": {"HSE06": 0.42, "PBE0": 0.81}, "below_conduction_band_in_HSE06_eV": 4.79}, {"transition": "(0/-1)", "above_valence_band_eV": {"HSE06": 4.02, "PBE0": 4.4, "r2SCAN": 3.44, "r2SCAN_in_the_large_cell": 3.44}, "below_conduction_band_in_HSE06_eV": 1.19}, {"transition": "(-1/-2)", "above_valence_band_eV": {"HSE06": 4.63, "PBE0": 5.02, "r2SCAN": 3.9, "r2SCAN_in_the_large_cell": 3.91}, "below_conduction_band_in_HSE06_eV": 0.58}], "parts_alone": {"Nb_Zr": {"stable_charges_in_HSE06": [1, 0, -1], "charge_transition_levels": [{"transition": "(+1/0)", "above_valence_band_eV": {"HSE06": 3.79, "PBE0": 4.17, "r2SCAN": 3.23, "r2SCAN_in_the_large_cell": 3.22}, "below_conduction_band_in_HSE06_eV": 1.42}, {"transition": "(0/-1)", "above_valence_band_eV": {"HSE06": 4.43, "PBE0": 4.82, "r2SCAN": 3.72, "r2SCAN_in_the_large_cell": 3.72}, "below_conduction_band_in_HSE06_eV": 0.77}]}, "Sc_Zr": {"stable_charges_in_HSE06": [1, 0, -1], "charge_transition_levels": [{"transition": "(+1/0)", "above_valence_band_eV": {"HSE06": 0.34, "PBE0": 0.73}, "below_conduction_band_in_HSE06_eV": 4.87}, {"transition": "(0/-1)", "above_valence_band_eV": {"HSE06": 0.58, "PBE0": 0.97, "r2SCAN": 0.08, "r2SCAN_in_the_large_cell": 0.07}, "below_conduction_band_in_HSE06_eV": 4.62}]}}, "states": [{"method": "HSE06", "charge": 1, "stable_for_fermi_levels_eV": [0.0, 0.42], "net_spin_μB": 1, "structure": "One Sc lies on a 7-fold site of Zr, with 7 O at 2.12 to 2.31 Å. One Nb lies on a 7-fold site of Zr, with 7 O at 1.87 to 2.32 Å. Those two atoms are 3.88 Å apart. Its largest moments, in μB, are 0.83 on O.", "energy_eV": {"HSE06": 1684.204}, "of_which_Kumagai_Oba_correction_eV": 0.017, "nearest_atoms": ["Sc -1.48 1.23 0.23", "Nb 1.48 -1.23 -0.23", "O 0.36 0.11 0.45", "O -0.09 -2.37 -0.53", "O 2.16 -2.67 1.07", "O 0.79 -0.64 -2.08", "O 3.01 -0.19 -1.16", "O -2.08 -0.19 -1.22", "O -0.57 2.04 1.98", "O -2.97 2.44 1.18", "O -2.51 -0.25 1.42", "O -0.09 2.72 -0.59", "O 2.63 -0.22 1.39", "O -2.50 2.41 -1.47", "O 2.62 -2.82 -1.48"], "next_state_found": {"method": "HSE06", "higher_by_eV": {"HSE06": 0.06}, "net_spin_μB": 1, "structure": "One Sc lies on a 7-fold site of Zr, with 7 O at 2.05 to 2.25 Å. One Nb lies on a 7-fold site of Zr, with 7 O at 1.86 to 2.31 Å. Those two atoms are 3.90 Å apart. Its largest moments, in μB, are 0.82 on O."}}, {"method": "HSE06", "charge": 0, "stable_for_fermi_levels_eV": [0.42, 4.02], "net_spin_μB": 0, "structure": "One Sc lies on a 7-fold site of Zr, with 7 O at 2.06 to 2.29 Å. One Nb lies on a 7-fold site of Zr, with 7 O at 1.87 to 2.33 Å. Those two atoms are 3.89 Å apart.", "energy_eV": {"HSE06": 1684.625}, "of_which_Kumagai_Oba_correction_eV": 0, "nearest_atoms": ["Sc -1.45 1.28 0.21", "Nb 1.45 -1.28 -0.21", "O 0.34 0.06 0.47", "O -0.13 -2.42 -0.50", "O 2.12 -2.73 1.10", "O 2.97 -0.26 -1.14", "O -0.22 2.76 -0.56", "O 0.76 -0.69 -2.07", "O -0.63 1.94 2.08", "O -3.01 2.40 1.20", "O -2.10 -0.23 -1.21", "O 2.60 -0.29 1.41", "O -2.59 2.35 -1.46", "O -2.55 -0.30 1.44", "O 2.58 -2.89 -1.46"], "next_state_found": {"method": "HSE06", "higher_by_eV": {"HSE06": 0.05}, "net_spin_μB": 0, "structure": "One Nb lies on a 7-fold site of Zr, with 7 O at 1.92 to 2.28 Å. One Sc lies on a 7-fold site of Zr, with 7 O at 2.06 to 2.41 Å. Those two atoms are 3.60 Å apart."}}, {"method": "HSE06", "charge": -1, "stable_for_fermi_levels_eV": [4.02, 4.63], "net_spin_μB": 1, "structure": "One Nb lies on a 7-fold site of Zr, with 7 O at 1.96 to 2.31 Å. One Sc lies on a 7-fold site of Zr, with 7 O at 2.07 to 2.32 Å. Those two atoms are 3.87 Å apart. Its largest moments, in μB, are 0.76 on Nb.", "energy_eV": {"HSE06": 1688.64}, "of_which_Kumagai_Oba_correction_eV": 0.137, "nearest_atoms": ["Nb -1.43 1.28 0.23", "Sc 1.43 -1.28 -0.23", "O -0.32 -0.16 -0.51", "O 0.19 2.48 0.53", "O 0.26 -2.80 0.54", "O -0.71 0.66 2.08", "O -3.00 0.21 1.19", "O 0.68 -1.97 -2.11", "O -2.08 2.81 -1.18", "O 2.14 0.22 1.20", "O 3.04 -2.42 -1.21", "O -2.60 0.27 -1.42", "O 2.59 0.30 -1.45", "O -2.56 2.88 1.45", "O 2.62 -2.36 1.46"], "next_state_found": {"method": "HSE06", "higher_by_eV": {"HSE06": 0.03}, "net_spin_μB": 1, "structure": "One Sc lies on a 7-fold site of Zr, with 7 O at 2.06 to 2.37 Å. One Nb lies on a 7-fold site of Zr, with 7 O at 2.01 to 2.28 Å. Those two atoms are 3.60 Å apart. Its largest moments, in μB, are 0.75 on Nb."}}, {"method": "HSE06", "charge": -2, "stable_for_fermi_levels_eV": [4.63, 5.21], "net_spin_μB": 2, "structure": "One Sc lies on a 7-fold site of Zr, with 7 O at 2.06 to 2.38 Å. One Nb lies on a 7-fold site of Zr, with 7 O at 2.09 to 2.30 Å. Those two atoms are 3.27 Å apart. Its largest moments, in μB, are 1.44 on Nb.", "energy_eV": {"HSE06": 1693.267}, "of_which_Kumagai_Oba_correction_eV": 0.428, "nearest_atoms": ["Sc 1.24 -0.21 1.05", "Nb -1.24 0.21 -1.05", "O -0.47 0.92 0.78", "O 0.08 -1.73 1.86", "O 0.50 -0.92 -0.81", "O 0.01 1.75 -1.85", "O 2.87 -1.35 0.11", "O 1.97 1.27 2.53", "O -2.88 1.35 -0.06", "O -1.88 -1.33 -2.55", "O -2.34 -1.38 0.14", "O 2.41 1.36 -0.13", "O -2.37 1.27 -2.74", "O 2.45 -1.31 2.78"], "next_state_found": {"method": "HSE06", "higher_by_eV": {"HSE06": 0.06}, "net_spin_μB": 2, "structure": "One Sc lies on a 7-fold site of Zr, with 7 O at 2.01 to 2.37 Å. One Nb lies on a 7-fold site of Zr, with 7 O at 2.11 to 2.28 Å. Those two atoms are 3.92 Å apart. Its largest moments, in μB, are 1.44 on Nb."}}, {"method": "HSE06", "charge": -4, "stable_for_fermi_levels_eV": null, "net_spin_μB": 0, "structure": "One Nb lies 0.51 Å from a 7-fold site of Zr, with 7 O at 1.98 to 2.71 Å and 1 Zr at 2.74 Å. One Sc lies on a 7-fold site of Zr, with 7 O at 1.96 to 2.32 Å. Those two atoms are 3.20 Å apart.", "energy_eV": {"HSE06": 1704.766}, "of_which_Kumagai_Oba_correction_eV": 1.407}], "search": {"charges_tried": [-4, -3, -2, -1, 0, 1, 2, 3], "r2SCAN_relaxations_in_the_small_cell": 374, "r2SCAN_relaxations_in_the_main_cell": 32, "HSE06_relaxations": 26}, "host_crystal": {"lattice": "relaxed in r²SCAN", "primitive_cell_Å": ["5.1540 0.0000 -0.0098", "0.0000 5.2256 0.0000", "-0.8618 0.0000 5.2606"], "atoms_Å": ["Zr 0.9036 0.2201 1.5249", "Zr 3.3885 5.0055 3.7259", "Zr 3.8195 2.8328 1.0956", "Zr 0.4727 2.3927 4.1552", "O -0.1904 3.8812 2.7459", "O 4.4826 1.3444 2.5049", "O 4.0516 1.2684 5.1352", "O 0.2405 3.9572 0.1156", "O 1.6574 0.8734 3.4432", "O 2.6348 4.3522 1.8076", "O 2.2039 3.4861 4.4379", "O 2.0883 1.7394 0.8129"], "static_permittivity_in_r2SCAN_xx_yy_zz": [22.5, 21.0, 16.8], "supercells": {"small": {"atoms": 72, "nearest_image_Å": 9.6}, "main": {"atoms": 144, "nearest_image_Å": 12.5, "matrix": [[-1, -2, -1], [1, -2, 1], [-2, 1, 1]], "k_point": [0.23, -0.23, 0.208]}, "large": {"atoms": 288, "nearest_image_Å": 16}}}, "notes_on_the_results": {"notes_with_values_in_HSE06_unless_they_name_another_method": ["Nb_Zr–Sc_Zr(+3) has a state in which atoms of the host have joined or left their sites to take the further holes, which isn't counted. It would lie under the less positive charges for a Fermi level below 0.57 eV.", "Nb_Zr(+3) has a state in which atoms of the host have joined or left their sites to take the further holes, which isn't counted. It would lie under the less positive charges for a Fermi level below 0.44 eV.", "Sc_Zr(+1) has a state in which atoms of the host have joined or left their sites to take the further holes, which isn't counted. It would lie under the less positive charges for a Fermi level below 1.00 eV. The state that is given lies 1.08 eV above it.", "Sc_Zr(+2) has a state in which atoms of the host have joined or left their sites to take the further holes, which isn't counted. It would lie under the less positive charges for a Fermi level below 0.79 eV.", "In HSE06 the host traps a hole by itself, 0.17 eV from the band's edge, so a further one that a defect holds no more than 0.05 eV deeper isn't counted."]}, "run_times": ["search of many r²SCAN relaxations, four at a time, in the small cell, 11 runs (72 atoms): 646 to 1,645 s each on 16 vCPUs (AMD EPYC, Intel Xeon).", "r²SCAN relaxation, in the main cell, 34 runs: 39 to 316 s each on 8 vCPUs (AMD EPYC, Intel Xeon).", "HSE06 band edges, in the primitive cell (12 atoms): 15 s on 32 vCPUs (AMD EPYC).", "r²SCAN band edges, in the primitive cell, 2 runs (12 atoms): 4 to 33 s each on 32 vCPUs (AMD EPYC).", "HSE06 relaxation, in the main cell, 27 runs: 7 to 28 s each on one H100.", "r²SCAN relaxation, in the large cell, 5 runs: 4 to 10 s each on one H100.", "PBE0 relaxation, in the main cell, 6 runs: 5 to 17 s each on one H100.", "PBE0 band edges, in the primitive cell (12 atoms): 13 s on 32 vCPUs (AMD EPYC)."]}